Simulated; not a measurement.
{"formula": "Tl3MnSc3S8", "space_group": "R-3m", "property": "electric field gradients and quadrupole couplings", "method": {"name": "r²SCAN", "program": "dft", "known_error": "In our tests on 74 crystals, none a known magnet or with a U, 83 quadrupole couplings lay typically 10% from the measured ones, but small ones can be far off, and in four salts with nearly degenerate d orbitals Fe's Mössbauer splittings were mostly 1.6 to 3 times too large."}, "notes": ["The gradients are for atoms at rest. Vzz is the tensor's principal value of largest size. A coupling is the size of eQVzz/h, for the isotope's tabulated quadrupole moment Q (Stone, IAEA, INDC(NDS)-0833, 2021). A site's number counts its element's sites in the structure's order.", "Spin–orbit coupling is left out, which can move the gradients at and beside Tl. In our tests it moved some heavy elements' by next to nothing, and Bi's in Bi₂Se₃ by over half.", "We haven't compared a gradient at Tl with measurement, so the known error doesn't cover it.", "The gradients are those of the magnetic state, whose order, uneven filling of the orbitals or slight distortion can give a site a gradient or an asymmetry that the structure's symmetry forbids. Where it makes a site's atoms differ, the largest is given. An NQR line leaves out the hyperfine field of that order, which would split it.", "The remaining notes are on the crystal's structure and ground state.", "r²SCAN can give a metal moments that are too large, or that the real one lacks, and can choose the wrong order."], "caution": "Some of these results are doubtful; see the notes after them.", "structure": {"cell": {"a": 7.389, "c": 22.738}, "sites": [["Tl", "9d", 0.5, 0, 0.5], ["Mn", "3a", 0, 0, 0], ["Sc", "9e", 0.5, 0, 0], ["S", "6c", 0, 0, 0.2705], ["S", "18h", 0.156, 0.844, 0.0597]], "relaxed_in": "r²SCAN", "starting_structure": "a calculated one from the Alexandria database"}, "values": {"sites": {"Tl": {"Vzz_1e21_V_per_m2": -12.6, "asymmetry": 0.34}, "Mn": {"Vzz_1e21_V_per_m2": -0.67, "asymmetry": 0.01, "isotope": "55Mn", "quadrupole_coupling_size_MHz": 5.37, "highest_NQR_line_MHz": 1.61}, "Sc": {"Vzz_1e21_V_per_m2": 1.39, "asymmetry": 0.03, "Vzz_axis": "at 87° to its shortest bond (to S)", "isotope": "45Sc", "quadrupole_coupling_size_MHz": 7.42, "highest_NQR_line_MHz": 1.59}, "S1": {"Vzz_1e21_V_per_m2": 2.02, "asymmetry": 0.0, "isotope": "33S", "quadrupole_coupling_size_MHz": 3.39, "highest_NQR_line_MHz": 1.7}, "S2": {"Vzz_1e21_V_per_m2": 8.12, "asymmetry": 0.24, "isotope": "33S", "quadrupole_coupling_size_MHz": 13.6, "highest_NQR_line_MHz": 6.87}}}, "ground_state": {"method": "r²SCAN", "program": "dft", "energy_above_hull_meV_per_atom": 42, "magnetic_order": "antiferromagnetic", "kind_of_order_is_decided_in_this_method": false}, "notes_on_the_results": {"notes": ["Among the atoms of Sc, Vzz lies along 3 different directions.", "At Tl, Mn, S1 and S2, a coarser mesh of k-points may change the gradient by up to a quarter, or by 0.04 × 10²¹ V/m² where it is small.", "The remaining notes are on the crystal's structure and ground state.", "The magnetic order is undecided, since the lowest states are too close to rank with confidence.", "The ground state's bands, in r²SCAN, touch or overlap only slightly, and that functional can close a real gap."]}, "run_times": {"this_property": ["r²SCAN single point with electric field gradients, 2 runs (30 atoms, spin-polarised): 55 s (72 k-points) and 70 s (150 k-points) on 16 vCPUs (Intel Xeon)."]}}